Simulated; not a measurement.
{"formula": "Al2CO", "space_group": "P-4m2", "property": "refractive index and optical absorption", "method": {"name": "r²SCAN by independent particles, moved to HSE06's gap, without excitons, local fields, phonons or spin–orbit coupling", "program": "dft", "known_error": "In our tests on 54 crystals with direct gaps over 1.2 eV, it missed the refractive index measured below the gap by 3% on average, while Abbe numbers were about a quarter too high, and absorption near the edge was often only half the measured."}, "notes": ["The onsets share the error of HSE06's gap. In our tests on 150 semiconductors to which it gave 1 to 4 eV, HSE06 missed the measured gap by 0.3 eV on average, and was up to about 1 eV too narrow in ionic ones.", "The remaining notes are on the crystal's structure and ground state.", "The gap in r²SCAN is typically 20 to 30% too narrow, by our tests."], "structure": {"cell": {"a": 3.274, "c": 4.141}, "sites": [["Al", "2g", 0, 0.5, 0.2393], ["C", "1a", 0, 0, 0], ["O", "1c", 0.5, 0.5, 0.5]], "relaxed_in": "r²SCAN", "starting_structure": "a calculated one from the Open Quantum Materials Database"}, "values": {"refractive_index_at_long_wavelengths": 2.19, "electronic_permittivity": 4.8, "refractive_index_at_589_nm": 2.28, "refractive_index_at_589_nm_by_polarisation": {"across c": 2.19, "along c": 2.45}, "birefringence_at_long_wavelengths": 0.18, "birefringence_at_589_nm": 0.259, "abbe_number": null, "onset_of_direct_absorption_at_1_per_μm_eV": 2.9, "onset_above_band_gap_eV": 0.96, "onset_of_direct_absorption_at_10_per_μm_eV": 4.84, "direct_absorption_at_589_nm_per_μm": 0, "efficiency_of_an_ideal_solar_cell_0.5_μm_thick_by_direct_absorption_percent": 3.9}, "measured": ["Measured on Al2OC (hexagonal, P63mc): refractive index 2.16 (at 589 nm, along c).", "Measured on Al2OC (hexagonal, P63mc): refractive index 2.11 (at 589 nm, in the basal plane)."], "ground_state": {"method": "r²SCAN", "program": "dft", "energy_above_hull_meV_per_atom": 100, "magnetic_order": "none"}, "notes_on_the_results": {"notes": ["Every transition is moved up by 0.54 eV, which makes the least direct gap 2.33 eV, as in HSE06. The band gap in HSE06 is 1.94 eV, and without phonons nothing is absorbed between the two.", "The transition across r²SCAN's least direct gap, at Γ, is forbidden or nearly so: its Kane energy 2|p|²/m is under 0.01 eV. The first transition at that point whose mean Kane energy is 1 eV or more lies 0.55 eV higher.", "Direct absorption that is under 1 per μm, but can still matter in a thick piece, begins at the least direct gap of 2.33 eV.", "Some polarisation reaches 1 per μm at 2.87 eV, and at 4.04 eV all of them do, a spread of 1.18 eV. By axis, it is first reached at 4.04 eV across c and 2.87 eV along c.", "Up to 9 eV, the mean ε₂, smoothed, has a peak of 6.8 at 7.4 eV.", "The mean index rises by 0.0792 from 656 to 486 nm, for an Abbe number of 16.1, which doesn't count, since the crystal absorbs at or near those wavelengths.", "Sunlight (AM1.5G) offers 16.1 mA/cm² above the band gap of 1.94 eV, of which a film 500 nm thick on a mirror, with no reflection at its front, absorbs 2.6 by direct transitions. With only the radiative loss of a perfect absorber with that gap, a film's efficiency would be 3.9%. With so indirect a gap a real film also absorbs with a phonon's help, as silicon does, and could be far more efficient.", "The remaining notes are on the crystal's structure and ground state.", "Another structure of this formula, one from the Materials Project in space group Pna2_1, lies 19 meV per atom below the crystal."]}, "run_times": {"this_property": ["HSE06 single point (4 atoms, 384 k-points): 6 s on 16 vCPUs (AMD EPYC).", "r²SCAN single point with independent-particle optics, 2 runs (4 atoms, 360 k-points): 4 s (1 k-point for the optics, 7 empty bands) and 11 s (12 empty bands) on 4 vCPUs (AMD EPYC).", "Together these used 2.6 vCPU-minutes."]}}